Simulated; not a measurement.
{"formula": "La2Pd2Pt6Sb", "space_group": "Amm2", "property": "electric field gradients and quadrupole couplings", "method": {"name": "r²SCAN", "program": "our DFT code", "known_error": "These runs use's own PAW data, which differ from the ground state's."}, "notes": ["The gradients are for atoms at rest. Vzz is the tensor's principal value of largest size. A coupling is the size of eQVzz/h, for the isotope's tabulated quadrupole moment Q (Stone, IAEA, INDC(NDS)-0833, 2021). A site's number counts its element's sites in the structure's order.", "Spin–orbit coupling is left out, which can move the gradients at and beside Pt and Sb. In our tests it moved some heavy elements' by next to nothing, and Bi's in Bi₂Se₃ by over half."], "caution": "Some of these results are doubtful; see the notes after them.", "values": {"sites": {"La": {"Vzz_1e21_V_per_m2": -7.38, "asymmetry": 0.77, "isotope": "139La", "quadrupole_coupling_size_MHz": 36.8, "highest_NQR_line_MHz": 7.38}, "Pd": {"Vzz_1e21_V_per_m2": 5.98, "asymmetry": 0.7, "isotope": "105Pd", "quadrupole_coupling_size_MHz": 95.5, "highest_NQR_line_MHz": 26.5}, "Pt1": {"Vzz_1e21_V_per_m2": -10.3, "asymmetry": 0.19, "Vzz_axis": "along a"}, "Pt2": {"Vzz_1e21_V_per_m2": 8.17, "asymmetry": 0.95, "Vzz_axis": "along b"}, "Pt3": {"Vzz_1e21_V_per_m2": -25.5, "asymmetry": 0.02, "Vzz_axis": "along a"}, "Pt4": {"Vzz_1e21_V_per_m2": -21.5, "asymmetry": 0.94, "Vzz_axis": "at 54° to its shortest bond (to Pt)"}, "Sb": {"Vzz_1e21_V_per_m2": 4.67, "asymmetry": 0.47, "isotope": "121Sb", "quadrupole_coupling_size_MHz": 61.3, "highest_NQR_line_MHz": 17.7}}}, "structure": {"cell": {"a": 4.367, "b": 18.151, "c": 5.526}, "sites": [["La", "4d", 0, 0.1294, 0], ["Pd", "4e", 0.5, 0.1189, 0.4671], ["Pt", "2a", 0, 0, 0.4484], ["Pt", "2b", 0.5, 0, 0.1523], ["Pt", "4d", 0, 0.2058, 0.4887], ["Pt", "4e", 0.5, 0.2485, 0.7361], ["Sb", "2b", 0.5, 0, 0.7062]], "relaxed_in": "r²SCAN", "starting_structure": "a calculated one, made by putting other elements into a structure from the Materials Project or the Crystallography Open Database and relaxing it with the learned potential PET-OMat"}, "ground_state": {"method": "r²SCAN", "program": "our DFT code", "energy_above_hull_meV_per_atom": 22, "magnetic_order": "none"}, "notes_on_the_results": {"notes": ["By Löwdin's projections in our DFT code, Pt1's d orbitals hold 9.12 electrons, and dxy + dx²−y² − (dxz + dyz)/2 − dz² is +0.15, with z along the axis of Vzz; Pt3's d orbitals hold 8.99 electrons, and dxy + dx²−y² − (dxz + dyz)/2 − dz² is +0.15, with z along the axis of Vzz; Pt4's d orbitals hold 8.99 electrons, and dxy + dx²−y² − (dxz + dyz)/2 − dz² is +0.10, with z along the axis of Vzz. These counts move charge from anions to cations, so they compare only between sites with like neighbours, and to about 0.03 electron. A positive imbalance makes Vzz more positive, but uneven p orbitals, which aren't counted, often outweigh it.", "The gradient at Pd, Pt1, Pt2, Pt3 and Pt4 is what is left of large parts that cancel. In our repeats of gradients over 0.3 × 10²¹ V/m² that passed our other checks, our DFT code's and VASP's sizes differed by over a quarter at 3 of 36 sites of Pd.", "At La, Pd and Sb, a coarser mesh of k-points may change the gradient by up to a quarter, or by 0.04 × 10²¹ V/m² where it is small.", "We haven't compared a gradient at Pt1, Pt2, Pt3 and Pt4 with measurement, so the known error doesn't cover it.", "Where the asymmetry is near 1, Vzz's sign and axis say little."]}, "run_times": {"this_property": ["Our DFT code, r²SCAN single point with electric field gradients (11 atoms, 864 k-points): 3.4 min on 4 vCPUs (Intel Xeon).", "Our DFT code, r²SCAN single point with electric field gradients on a coarser k-mesh as a check (11 atoms, 384 k-points): 2.1 min on 4 vCPUs (Intel Xeon).", "Our DFT code, r²SCAN single point (11 atoms, 384 k-points): 77 s on 4 vCPUs (AMD EPYC).", "Together these used 27 vCPU-minutes."]}}